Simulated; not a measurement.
{"formula": "C15H8ClNO2", "space_group": "P-1", "property": "effective masses", "method": {"name": "r²SCAN+rVV10 without spin–orbit coupling or phonons, as the bare bands' conductivity masses, averaged over each edge's carriers at 300 K", "program": "The DFT code and BoltzTraP2 26.3.1"}, "notes": ["A carrier's mass is the harmonic mean over directions.", "The distance to the next band is the least at one k-point, among the states within 0.1 eV of the edge.", "A density-of-states mass gives the effective density of states at 300 K, and can lie under the conductivity mass where a band isn't parabolic.", "Coordinates of k are in the reciprocal axes of the conventional cell.", "The remaining notes are on the crystal's structure and ground state.", "In a crystal of molecules, the gap in r²SCAN+rVV10 was typically 35 to 45% narrower than by G₀W₀ in our tests."], "values": {"electron_mass_mₑ": 9.2, "electron_masses_by_direction_mₑ": {"at 8° from [01−1]": 4.2, "at 18° from [1−1−1]": 16, "at 18° from [110]": 40}, "electron_density_of_states_mass_mₑ": 10, "effective_density_of_conduction_states_at_300_K_per_cm3": 8.5e+20, "conduction_bottom_at": "near k = (−0.22, 0.21, 0.24)", "distance_to_the_next_conduction_band_eV": 0.0, "hole_mass_mₑ": 8.4, "hole_masses_by_direction_mₑ": {"at 23° from [01−1]": 5.8, "at 10° from [011]": 7.8, "at 6° from a": 18}, "hole_density_of_states_mass_mₑ": 5.6, "effective_density_of_valence_states_at_300_K_per_cm3": 3.3e+20, "valence_top_at": "Γ", "distance_to_the_next_valence_band_eV": 0.06}, "structure": {"cell": {"a": 7.392, "b": 7.659, "c": 9.672, "alpha": 83.7, "beta": 84.61, "gamma": 87.49}, "sites": [["C", "2i", -0.0034, 0.48, 0.308], ["C", "2i", 0.0271, 0.4055, 0.8139], ["C", "2i", 0.028, 0.9903, 0.2884], ["C", "2i", 0.1185, 0.7583, 0.9679], ["C", "2i", 0.1176, 0.0737, 0.1689], ["C", "2i", 0.1298, 0.6399, 0.095], ["C", "2i", 0.1357, 0.8936, 0.3823], ["C", "2i", 0.1669, 0.4126, 0.3363], ["C", "2i", 0.2026, 0.3369, 0.8459], ["C", "2i", 0.2106, 0.2304, 0.9664], ["C", "2i", 0.3016, 0.5699, 0.1259], ["C", "2i", 0.3062, 0.0621, 0.1453], ["C", "2i", 0.3208, 0.456, 0.2446], ["C", "2i", 0.3241, 0.8864, 0.3565], ["C", "2i", 0.4163, 0.972, 0.2377], ["H", "2i", 0.1182, -0.0003, 0.6922], ["H", "2i", 0.0731, 0.8248, 0.477], ["H", "2i", 0.1222, 0.5554, 0.6215], ["H", "2i", 0.1825, 0.3234, 0.43], ["H", "2i", 0.3244, 0.3709, 0.7793], ["H", "2i", 0.417, 0.608, 0.0532], ["H", "2i", 0.4534, 0.3983, 0.2654], ["H", "2i", 0.4374, 0.0286, 0.7804], ["O", "2i", 0.2453, 0.8083, 0.8837], ["O", "2i", 0.3621, 0.1567, 0.0209], ["N", "2i", 0.0593, 0.1828, 0.0551], ["Cl", "2i", 0.451, 0.7651, 0.4781]], "relaxed_in": "r²SCAN+rVV10", "starting_structure": "a measured one from the Crystallography Open Database"}, "ground_state": {"method": "r²SCAN+rVV10", "program": "dft", "energy_above_hull_meV_per_atom": 280, "magnetic_order": "none"}, "notes_on_the_results": {"notes": ["The remaining notes are on the crystal's structure and ground state.", "Its volume ends 7% smaller than in the measured structure from which it began. The calculation leaves out thermal and zero-point expansion."], "on_the_method": {"known_error": "We have no test on crystals of molecules or on bands as narrow as its electrons' and holes', whose masses depend strongly on the functional, and whose real carriers often hop as small polarons."}}, "run_times": {"this_property": ["r²SCAN+rVV10 single point with band energies, 6 runs (54 atoms, 18 k-points): from 10 s (bands at 1 k-point) to 70 s (bands at 320 k-points) on 16 vCPUs (Intel Xeon), summing to 3.8 min.", "BoltzTraP2, band interpolation and Boltzmann transport (54 atoms, 5 bands, 465 irreducible k-points): 5 s on 4 vCPUs (AMD EPYC).", "Together these used 62 vCPU-minutes."]}}